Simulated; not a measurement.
{"formula": "SiO2", "space_group": "P6_222", "property": "elastic stiffness", "method": {"name": "r²SCAN, from the stresses under small strains with the atoms relaxed, at 0 K", "program": "dft", "known_error": "In our tests of r²SCAN on semiconductors and insulators without moments, the bulk modulus was typically 6% from the measured one (167 crystals), and the shear modulus 4%, mostly too high (57)."}, "notes": ["The remaining notes are on the crystal's structure and ground state.", "A real form can lie above another if it is made at high pressure or temperature. DFT can also misrank two forms, as r²SCAN puts rutile above anatase, and hcp Co above bcc.", "The gap in r²SCAN is typically 20 to 30% too narrow, by our tests."], "caution": "Some of these results are doubtful; see the notes after them.", "values": {"bulk_modulus_GPa": null, "shear_modulus_GPa": null, "young_modulus_GPa": null, "poisson_ratio": null, "elastically_stable": null, "elastic_constants_GPa": null, "density_g_per_cm3": 2.44}, "measured": ["Measured: density 2.533 g/cm³ (high quartz (hexagonal, called α in source), high-temperature form).", "Measured: density 2.52 g/cm³ (high quartz, theoretical density, high-temperature phase).", "Measured: density 2.53 g/cm³ (β-quartz, high-temperature phase)."], "structure": {"cell": {"a": 5.06, "c": 5.54}, "sites": [["Si", "3c", 0.5, 0, 0], ["O", "6j", 0.2083, 0.4166, 0.5]], "relaxed_in": "r²SCAN", "starting_structure": "a measured one from the Crystallography Open Database"}, "ground_state": {"method": "r²SCAN", "program": "dft", "energy_above_hull_meV_per_atom": 10, "magnetic_order": "none"}, "notes_on_the_results": {"notes": ["A strain of about 1% moves atoms by up to 0.29 Å, and that cell ends about 3 meV per atom below the relaxed crystal. So the crystal is unstable, or only a small barrier keeps it from a lower structure, and there are no reliable elastic constants. Atoms of the site O move furthest, one of them roughly along [111], under the strain ε₁ = −0.2%, ε₂ = −0.8%, ε₄ = −0.8%, ε₅ = +1.3%, ε₆ = −0.9% (x along a and y in the plane of a and b).", "A linear fit to the stresses all the same gives, in GPa, C₁₁ = 67.0, C₁₂ = 6.4, C₁₃ = 84.2, C₃₃ = 209, C₄₄ = 35.5 (atoms relaxed under strains of about 1%, x along a and y in the plane of a and b). Hill's mean of those gives a bulk modulus of 42.3 GPa and a shear modulus of 20.7 GPa. These numbers may be far off, and don't count as results.", "That fit includes the lower structure's stress, so its numbers aren't this crystal's.", "The remaining notes are on the crystal's structure and ground state.", "The crystal lies 10 meV per atom above another structure of this formula, a measured one (COD 9005017) in space group P3_221."]}, "run_times": {"this_property": ["r²SCAN relaxation in a fixed cell for the elastic constants, 2 runs (9 atoms, 6×6×6 k-mesh, 3 steps): 9 to 19 s each on 4 vCPUs.", "r²SCAN relaxation in a fixed cell for the elastic constants (9 atoms, 6×6×6 k-mesh, 10 steps): 23 s on 16 vCPUs (Intel Xeon 6975P-C).", "r²SCAN relaxation in a fixed cell for the elastic constants (9 atoms, 6×6×6 k-mesh, 8 steps): 8 s on one H100 GPU.", "Together these used 8.0 vCPU-minutes and 8 s of an H100."]}}